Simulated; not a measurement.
{"formula": "LiGaS2", "space_group": "Pna2_1", "property": "lattice thermal conductivity", "of": {"temperature_K": 300}, "method": {"name": "the phonons' Boltzmann equation with three-phonon, four-phonon and isotope scattering, and wave-like tunnelling between branches, on forces from r²SCAN", "program": "The DFT code, phono3py 4.13 and FourPhonon 1.3, with our own scripts for the force constants", "known_error": "In our test of r²SCAN near 300 K on 44 crystals that are bonded in three dimensions, it lay typically 13% above single crystals' measured values and 50% above polycrystals', and one in ten was off by a factor of 2."}, "notes": ["The conductivity is a mean over directions, for the perfect lattice as it is at 0 K, whether or not that survives to this temperature.", "The force constants were fitted to the forces in 86 randomly displaced supercells, with Born charges found by perturbation theory with r²SCAN.", "The strongest bonds set the cubic forces' share, which says little of a loosely held atom.", "The carriers' medians are weighted by the heat that each mode carries, and that of the free path needn't be the product of the other two. These medians follow whichever modes still carry the heat, so more scattering can raise them.", "Branches are counted from the lowest at each wavevector.", "The phonons' mesh has 441 wavevectors, and a listed mode's share of the heat is that of all its equivalent wavevectors together. The modes nearest Γ also stand for the longer waves that the mesh misses, so their shares, and those of the lowest frequencies, depend on the mesh.", "Tunnelling between branches is in the conductivity, and is left out of the shares of the heat and of the medians.", "The grains' walls are taken to scatter every phonon. The values by axis within one grain include tunnelling.", "The crystal is taken as perfectly ordered, and any mixing of its elements on one kind of site, as in a solid solution, would usually lower the conductivity, and greatly if their masses differ widely.", "An element's sites are numbered in the order in which the structure lists them.", "Wavevectors q are in the reciprocal axes of the conventional cell.", "The remaining notes are on the crystal's structure and ground state.", "The gap in r²SCAN is typically 20 to 30% too narrow, by our tests."], "values": {"conductivity_W_per_m_K": 12, "conductivity_by_axis_W_per_m_K": {"a": 12, "b": 11, "c": 14}, "isotopically_pure_conductivity_W_per_m_K": 12, "conductivity_in_100_nm_grains_W_per_m_K": 6.0, "conductivity_by_axis_within_one_100_nm_grain_W_per_m_K": {"a": 5.9, "b": 5.3, "c": 6.8}, "frequency_below_which_heat_is_carried_in_100_nm_grains_cm-1": {"50%": 70, "90%": 137}, "percent_of_heat_by_the_lowest_three_branches_in_100_nm_grains": 58, "lattice_thermal_diffusivity_mm2_per_s": 6.7, "isochoric_heat_capacity_MJ_per_m3_K": 1.79, "heat_carriers": {"median_free_path_nm": 100, "median_speed_km_per_s": 2.4, "median_lifetime_ps": 37, "percent_of_heat_capacity_that_carries_half_the_heat": 1.4}, "frequency_below_which_heat_is_carried_cm-1": {"50%": 54, "90%": 116}, "percent_of_heat_by_frequency_cm-1": {"0 to 20": 8, "20 to 40": 25, "40 to 60": 25, "60 to 80": 20, "80 to 100": 8, "100 to 120": 5, "120 to 140": 4, "over 140": 5}, "percent_of_heat_by_branch": {"1": 29, "2": 28, "3": 18, "4": 4, "5": 4, "6": 2, "7 to 48": 15}, "modes_that_carry_the_most_heat": [{"branch": 2, "at": "q = (0, 0, 1/9)", "equivalent_wavevectors": 2, "frequency_cm-1": 17, "speed_km_per_s": 2.8, "lifetime_ps": 320, "percent_of_heat": 2.1}, {"branch": 2, "at": "q = (1/7, 1/7, 1/9)", "equivalent_wavevectors": 8, "frequency_cm-1": 33, "speed_km_per_s": 3.1, "lifetime_ps": 71, "percent_of_heat": 1.9}, {"branch": 1, "at": "q = (1/7, 1/7, 1/9)", "equivalent_wavevectors": 8, "frequency_cm-1": 29, "speed_km_per_s": 2.7, "lifetime_ps": 90, "percent_of_heat": 1.8}, {"branch": 3, "at": "q = (1/7, 1/7, 1/9)", "equivalent_wavevectors": 8, "frequency_cm-1": 56, "speed_km_per_s": 4.5, "lifetime_ps": 31, "percent_of_heat": 1.8}, {"branch": 2, "at": "q = (0, 1/7, 0)", "equivalent_wavevectors": 2, "frequency_cm-1": 18, "speed_km_per_s": 3.0, "lifetime_ps": 240, "percent_of_heat": 1.8}, {"branch": 1, "at": "q = (0, 1/7, 1/9)", "equivalent_wavevectors": 4, "frequency_cm-1": 23, "speed_km_per_s": 2.8, "lifetime_ps": 150, "percent_of_heat": 1.7}, {"branch": 3, "at": "q = (0, 1/7, 1/9)", "equivalent_wavevectors": 4, "frequency_cm-1": 43, "speed_km_per_s": 4.9, "lifetime_ps": 47, "percent_of_heat": 1.6}, {"branch": 1, "at": "q = (1/7, 0, 1/9)", "equivalent_wavevectors": 4, "frequency_cm-1": 28, "speed_km_per_s": 2.9, "lifetime_ps": 120, "percent_of_heat": 1.6}], "heat_capacity_weighted_anharmonic_linewidth_percent_of_frequency": 0.87, "cubic_forces_at_classical_thermal_displacements_percent_of_harmonic": 20, "four_phonon_percent_of_heat_carrying_phonons_scattering": 11, "tunnelling_percent_of_conductivity": 1}, "measured": ["The measured thermal conductivity of the lattice is 8.44 W/(m K), along a, at 296.5 K, by the laser flash method, on a single crystal (Kurus et al., 2021). In this crystal's measurements the axes have been renamed where needed, so that they should be the calculated cell's. The papers may name them otherwise.", "The measured thermal conductivity of the lattice is 9.11 W/(m K), along b, at 296.7 K, by the laser flash method, on a single crystal (Kurus et al., 2021). In this crystal's measurements the axes have been renamed where needed, so that they should be the calculated cell's. The papers may name them otherwise.", "The measured thermal conductivity of the lattice is 10.06 W/(m K), along c, at 296.6 K, by the laser flash method, on a single crystal (Kurus et al., 2021). In this crystal's measurements the axes have been renamed where needed, so that they should be the calculated cell's. The papers may name them otherwise.", "Defects scatter too, so a real sample's value tends to lie below a perfect crystal's.", "Measured: thermal conductivity 9.108 W/(m K) (along b, 296.7 K, laser flash)."], "structure": {"cell": {"a": 6.532, "b": 7.87, "c": 6.244}, "sites": [["Li", "4a", 0.0854, 0.1224, 0], ["Ga", "4a", 0.0734, 0.626, 0.0037], ["S", "4a", 0.0663, 0.6163, 0.3699], ["S", "4a", 0.0944, 0.1363, 0.3892]], "relaxed_in": "r²SCAN", "starting_structure": "a measured one from the Crystallography Open Database"}, "ground_state": {"method": "r²SCAN", "program": "dft", "energy_above_hull_meV_per_atom": 0, "magnetic_order": "none"}, "notes_on_the_results": {"notes": ["The conductivity would be 13% higher without four-phonon scattering, and unchanged in the relaxation-time approximation.", "Our own correction for the longest sound waves, which phono3py's mesh samples poorly, gives 12% of the conductivity.", "By the fitted force constants, the lowest optical mode at Γ is 79 cm⁻¹, with 51% of its kinetic energy on Ga and 45% on S (25% on S2 and 20% on S1); and the lowest mode of the waves that double the cell, at q = (0, 1/2, 0), is 58 cm⁻¹, moving the atoms mostly along c, with 56% of its kinetic energy on Ga and 40% on S (21% on S1 and 19% on S2). A mode can be low because its atoms are heavy, so these shares needn't show which atom is held most loosely.", "A separate calculation of its harmonic spectrum, by frozen waves, found no imaginary mode at its own wavevectors."]}, "run_times": {"this_property": ["Drawing of randomly displaced supercells: 2 s on 4 vCPUs (AMD EPYC).", "r²SCAN single point, 90 runs: from 7 s (48 atoms, 2×2×2 k-mesh) to 29 s (80 atoms, 12 k-points) on 16 vCPUs (AMD EPYC), summing to 20 min.", "r²SCAN DFPT permittivity and Born charges with their ground state (16 atoms, 36 k-points, further k-points of its own for the field's response): 17 s on 16 vCPUs (AMD EPYC).", "phono3py and FourPhonon, phonon Boltzmann transport with three-phonon scattering and randomly sampled four-phonon processes, after a fit of force constants to given forces (16 atoms, 441 three-phonon q-points): 2.9 min on 16 vCPUs (AMD EPYC).", "Together these used 6.1 vCPU-hours."]}}